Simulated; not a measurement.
{"formula": "Eu2W3O12", "space_group": "C2/c", "property": "magnetic ordering temperature, exchange couplings and magnons", "method": {"name": "r²SCAN+U (U = 5.4 eV on Eu) linear response, with a classical Monte Carlo", "program": "The DFT code and UppASD 6.0.2", "known_error": "Our tests had too few crystals with such spins to give its error."}, "notes": ["These values belong to the calculated collinear order, which may well not be the real one, and another order would have others.", "The spins are turned slightly, with all the electrons free to relax, and the energy is mapped on E = −Σ J e·e over pairs of unit vectors, so a positive J favours parallel spins.", "The response is on a k-mesh of 45 points, with 352 empty bands and a smearing of 0.05 eV.", "The Curie–Weiss temperature is much rougher than an ordering temperature, and can have the wrong sign where couplings compete.", "With the same couplings, quantum spins S would have mean-field and Curie–Weiss temperatures (S + 1)/S times as large as these classical ones.", "The model leaves out the spins' dipolar energy, which matters where they order at a few kelvin.", "With a U the couplings and magnons may still be too strong. Classical spins order too low, which can hide that in the temperature.", "The values leave out spin–orbit coupling.", "The remaining notes are on the crystal's structure and ground state.", "r²SCAN puts Eu's filled 4f levels too high, which narrows the gap of a compound of divalent Eu or closes it, and its volume can be 5% too small. It also binds trivalent Eu too weakly, by about 0.6 eV for each Eu atom beyond its usual error, in our test against measurement.", "Beside the open 4f shell of trivalent Ce, Eu or Yb, the gap in r²SCAN usually opens at the 4f levels, and was 4 to 8 times too narrow in our tests on five oxides.", "r²SCAN can choose the wrong magnetic order, or give one to a crystal that really has none."], "caution": "Some of these results are doubtful; see the notes after them.", "structure": {"cell": {"a": 7.68, "b": 11.411, "c": 11.499, "beta": 109.36}, "sites": [["Eu", "8f", 0.1642, 0.1234, 0.0926], ["W", "4e", 0, 0.8679, 0.25], ["W", "8f", 0.1458, 0.3926, 0.5542], ["O", "8f", 0.0552, 0.2833, 0.444], ["O", "8f", 0.0568, 0.4642, 0.9204], ["O", "8f", 0.1256, 0.2106, 0.8896], ["O", "8f", 0.1375, 0.0453, 0.456], ["O", "8f", 0.1675, 0.0424, 0.7209], ["O", "8f", 0.2262, 0.3183, 0.6986]], "relaxed_in": "r²SCAN", "starting_structure": "a measured one from the Crystallography Open Database"}, "values": {"curie_temperature_K": null}, "ground_state": {"method": "r²SCAN", "program": "dft", "energy_above_hull_meV_per_atom": 0, "magnetic_order": "ferromagnetic", "kind_of_order_is_decided_in_this_method": false}, "notes_on_the_results": {"notes": ["None of the figures below is given as a value, since its Eu has the moment of the trivalent ion, whose real orbital moment cancels its spin, so that the real crystal may lack the model's spins on Eu.", "In this calculation it is an insulator. Its spins are Eu 6.00 μB, with what they induce around them.", "The chief couplings in meV, each with the first atom's number of such neighbours: Eu–Eu −0.02 (1 at 3.91 Å), +0.05 (1 at 4.06 Å), +0.01 (1 at 5.05 Å).", "All of one atom's couplings add up to: Eu +0.03 meV. The model fades them out between 7 and 14 Å, and each sum is of the faded ones, though the chief couplings are given whole. Couplings that aren't listed change these sums markedly.", "Cooled in UppASD, the model ends in a spiral or canted state, 0.04 meV per spin below this order. That gain is 72.1% of the cooled state's energy. In that state the Eu–Eu pairs at 3.91 Å that are parallel in this order have a mean cosine of −0.70, and the Eu–Eu pairs at 7.68 Å that are parallel in this order have a mean cosine of −1.00.", "In a classical Monte Carlo (UppASD) the cooled state orders at 0.19 K, against 0.41 K in mean field. That state isn't the collinear order that was calculated. Couplings from small turns may not hold so far from the calculated order, so they suggest only that turning some spins would lower it. The Curie–Weiss temperature is +0.12 K for these classical spins.", "In our tests this response put near neighbours' couplings up to about 4 meV too far in favour of the order that it started from. With couplings as weak as these, that can decide whether the order is stable, and raise its temperature and its magnons' energies and speeds.", "The remaining notes are on the crystal's structure and ground state.", "Its Eu has a moment of about 6 μB, which marks it as trivalent, or nearly so. The real trivalent ion has no moment in its ground state, since its orbital moment, which is left out here, cancels its spin. r²SCAN also puts its one empty majority-spin 4f level at or just above the Fermi level, which closes any real gap or makes it far too narrow.", "The magnetic order is undecided, since the lowest states are too close to rank with confidence."]}, "run_times": {"this_property": ["r²SCAN+U single point (34 atoms, 45 k-points, spin-polarised, light settings): 18 s on 16 vCPUs (AMD EPYC).", "r²SCAN+U single point with exchange couplings (34 atoms, 45 k-points, spin-polarised): 13 min on 16 vCPUs (AMD EPYC).", "UppASD, classical Heisenberg Monte Carlo temperature scan with the model's ground state (4 spins and 194 couplings per cell, supercells of some thousands of spins): 38 s on 16 vCPUs (AMD EPYC).", "Together these used 3.7 vCPU-hours."]}}